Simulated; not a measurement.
{"formula": "Ti4SnN2Se", "space_group": "P-6m2", "property": "Bader charges", "method": {"name": "r²SCAN, with Bader's analysis of the density", "program": "our DFT code", "known_error": "In our tests on over 100 crystals, our DFT code's and VASP's mean charges of an element differed by 0.01 e in the median, and by about 0.3 e at most, in perchlorates, where our DFT code's match a calculation with all the electrons."}, "notes": ["Sites are numbered by element in the order of the structure's list, and are given only where an element's atoms differ by 0.05 e or more.", "A Bader charge is not an oxidation state: in a salt it's usually smaller, and in an alloy it also counts how the atoms share the space.", "Our own script averages the atoms' charges, and gives any maximum of the density on a bond between two like atoms of a non-metal or metalloid to those atoms.", "Electrons between the atoms, as in an electride, count as an atom's unless the density has a maximum there.", "The values leave out spin–orbit coupling."], "values": {"mean_charges_e": {"Ti": 1.49, "Sn": -0.91, "N": -1.94, "Se": -1.18}, "charges_of_unlike_sites_e": {"Ti1": 1.55, "Ti2": 1.44}, "mean_basin_volumes_Å3": {"Ti": 9.6, "Sn": 26.5, "N": 12.2, "Se": 21.2}}, "structure": {"cell": {"a": 3.212, "c": 12.379}, "sites": [["Ti", "2g", 0, 0, 0.3509], ["Ti", "2h", "1/3", "2/3", 0.1858], ["Sn", "1a", 0, 0, 0], ["N", "2i", "2/3", "1/3", 0.2675], ["Se", "1d", "1/3", "2/3", 0.5]], "relaxed_in": "r²SCAN", "starting_structure": "a calculated one from the Open Quantum Materials Database"}, "ground_state": {"method": "r²SCAN", "program": "our DFT code", "energy_above_hull_meV_per_atom": 43, "magnetic_order": "none"}, "run_times": {"this_property": ["Our DFT code, r²SCAN single point with Bader charges (8 atoms, 900 k-points): 24 s on 4 vCPUs (AMD EPYC)."]}}